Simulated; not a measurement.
{"formula": "Sr2TeF2", "space_group": "I4/mmm", "property": "elastic stiffness", "method": {"name": "r²SCAN, from the stresses under strains of about 1% with the atoms relaxed, at 0 K", "program": "dft", "known_error": "In our tests of r²SCAN on semiconductors and insulators without moments, the bulk modulus was typically 6% from the measured one (167 crystals), and the shear modulus 4%, mostly too high (57)."}, "notes": ["The constants are the independent ones, in Voigt's notation, with x along a and y in the plane of a and b.", "The first three moduli are a polycrystal's, as Hill's means of Reuss's and Voigt's bounds, and they give the sound speeds and the Debye temperature. The hydrostatic bulk modulus is a single crystal's, in the limit of zero pressure. The minimum conductivity is Cahill's estimate of what vibrations alone would carry in the same solid fully disordered, at high temperature, and isn't the crystal's.", "An elastically stable crystal can still have unstable vibrations.", "The values leave out spin–orbit coupling.", "The remaining notes are on the crystal's structure and ground state.", "The gap in r²SCAN is typically 20 to 30% too narrow, by our tests."], "values": {"bulk_modulus_GPa": 50.6, "shear_modulus_GPa": 26.7, "young_modulus_GPa": 68.1, "poisson_ratio": 0.28, "elastically_stable": true, "elastic_constants_GPa": {"C11": 107, "C12": 18.1, "C13": 31.1, "C33": 81.8, "C44": 22.2, "C66": 22.2}, "density_g_per_cm3": 4.96, "hydrostatic_bulk_modulus_GPa": 50.5, "bulk_modulus_bounds_GPa": [50.5, 50.7], "shear_modulus_bounds_GPa": [25.7, 27.7], "universal_anisotropy_index": 0.39, "bulk_over_shear_modulus": 1.9, "young_moduli_along_x_y_z_GPa": [94.8, 94.8, 66.3], "linear_compressibilities_along_x_y_z_per_TPa": [6.11, 6.11, 7.58], "longitudinal_sound_speed_km_per_s": 4.17, "transverse_sound_speed_km_per_s": 2.32, "mean_sound_speed_km_per_s": 2.58, "debye_temperature_K": 271, "minimum_lattice_thermal_conductivity_W_per_m_K": 0.61}, "structure": {"cell": {"a": 4.161, "c": 13.18}, "sites": [["Sr", "4e", 0, 0, 0.3534], ["Te", "2a", 0, 0, 0], ["F", "4d", 0, 0.5, 0.25]], "relaxed_in": "r²SCAN", "starting_structure": "a calculated one, made by putting other elements into a structure from the Materials Project or the Crystallography Open Database and relaxing it with the learned potential PET-OMat"}, "ground_state": {"method": "r²SCAN", "program": "dft", "energy_above_hull_meV_per_atom": 16, "magnetic_order": "none"}, "run_times": {"this_property": ["r²SCAN relaxation in a fixed cell for the elastic constants, 5 runs (5 atoms, 147 k-points): from 4 s (2 steps) to 35 s (4 steps) on 4 vCPUs, summing to 63 s."]}}